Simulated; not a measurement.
{"molecule": "Pd(CO)2", "what": "The cross section and rate for the ionisation of dicarbonylpalladium by electrons, with its polarisability, in the gas", "formula": "C2O2Pd", "ligands": {"CO": "carbonyl"}, "about": "Each species is calculated as one molecule in vacuum, in its lowest form found. Molecules are chosen to fill series, and some have never been made.", "series": ["The ions of M(CO)2, in the gas", "The ions of Pd(CO)ₙ, in the gas"], "method": {"structure": "The lowest form found of the neutral, a singlet, from starts that the learned potential OrbMol-v2 proposed. It was relaxed in ωB97X-D3(BJ), in PySCF.", "cross_section": "The binary-encounter-Bethe (BEB) model of Kim and Rudd (Phys. Rev. A 50, 3954), a formula with no fitted constant, on the binding and kinetic energies of Hartree–Fock orbitals from PySCF 2.15.1. Those are in def2-TZVP. The level with the largest share (100%) of the orbital that ωB97X-D3(BJ)'s ion lacks is moved to ωB97M-V's vertical ionisation energy, as is any that lies above that, and the others keep Hartree–Fock's energies, which are often too deep. The rates depend strongly on those levels, so they're rougher than the peak. It's the total over all the ions that a collision gives, but leaves out excitation followed by autoionisation. Orbitals of like energies are listed together. Atoms beyond Ne have that basis uncontracted, and SBKJC core potentials, after Huo and Kim (Chem. Phys. Lett. 319, 576). Ionisation from those cores is left out.", "on_G₀W₀'s_levels": "The same sum, on ωB97X-D3(BJ)'s orbitals in that basis, with their binding energies from PySCF's G₀W₀ (density-fitted, by analytic continuation), and with no level moved. Each estimates a band of the photoelectron spectrum, without spin–orbit coupling, though beyond about 20 eV a real band often breaks up into satellites. Levels that DFT puts deeper than 40 eV only keep DFT's energies, and are marked so. A level's make-up is Löwdin's, in the free atoms' orbitals.", "dipole_and_polarisability": "ωB97M-V without its VV10 term, in PySCF, with all electrons in x2c-TZVPPall and diffuse functions. The polarisability is the electronic part alone, from the dipole in small static fields."}, "checks_against_measurements": ["On 1 measured peak cross section of a transition metal's compound, BEB on Hartree–Fock's levels is off by 0.30 Å² (2.0%), but that is too few to judge. BEB on G₀W₀'s levels is off by 9.7%.", "The rates, and the cross sections away from the peak, aren't checked.", "On 23 measured first photoelectron bands of transition metals' compounds (mostly closed shells), G₀W₀ is off by a mean of 0.25 eV (2.6%) and at most 0.7 eV, which passes the limit of 5% that was set beforehand. Their deeper levels aren't checked.", "On 16 measured polarisabilities (of hydrides, halides, three metallocenes and OsO4), ωB97M-V is off by a mean of 0.31 Å³ (3.6%), which passes the limit of 6% that was set beforehand, as do its trends. It had no case like this one, so this counts as unchecked."], "vertical_ionisation_energy_eV": {"ωB97M-V": 8.41, "PBE0-D3(BJ)": 8.55, "r²SCAN-D4": 8.76, "B2GP-PLYP-D3(BJ)": 8.75, "CCSD(T)": 8.61}, "Hartree–Fock_orbitals_[binding_eV,kinetic_eV,electrons]": [[8.9, 59.6, 2, "moved to the ionisation energy"], [11.1, 79.6, 6], [11.3, 76.1, 2], [16.5, 49.3, 2], [17.8, 53.5, 8], [19.0, 52.3, 2], [22.3, 70.0, 4], [41.7, 78.4, 4], [67.8, 70.0, 6], [107.1, 44.6, 2], [310.0, 436.2, 4], [562.6, 794.4, 4]], "BEB_cross_section_Å²": {"10 eV": 0.208, "12 eV": 0.66, "15 eV": 1.68, "20 eV": 3.4, "30 eV": 6.58, "50 eV": 9.55, "70 eV": 10.5, "100 eV": 10.7, "200 eV": 9.23, "500 eV": 5.8, "1000 eV": 3.62}, "its_peak": {"eV": 92, "Å²": 10.8}, "BEB_rate_coefficient_for_Maxwellian_electrons_m³_per_s": {"kT = 2 eV": {"value": 3.5e-16, "with_the_methods'_highest_and_lowest_ionisation_energies": [3e-16, 3.5e-16]}, "kT = 3 eV": {"value": 2.3e-15, "with_the_methods'_highest_and_lowest_ionisation_energies": [2.2e-15, 2.3e-15]}, "kT = 5 eV": {"value": 1.4e-14, "with_the_methods'_highest_and_lowest_ionisation_energies": [1.3e-14, 1.4e-14]}, "kT = 10 eV": {"value": 6.8e-14, "with_the_methods'_highest_and_lowest_ionisation_energies": [6.7e-14, 6.8e-14]}}, "on_G₀W₀'s_levels": {"G₀W₀_levels_[binding_eV,kinetic_eV,electrons,make-up]": [[8.4, 59.3, 2, "60% Pd 4d, 23% Pd 5s"], [9.1, 81.3, 4, "100% Pd 4d"], [9.8, 75.1, 4, "86% Pd 4d"], [14.8, 50.7, 2, "45% C 2s, 32% C 2p"], [16.7, 54.8, 10, "60% O 2p, 27% C 2p"], [19.6, 69.1, 4, "50% O 2p, 20% C 2s"], [35.7, 79.5, 4, "57% O 2s"], [59.8, 70.7, 6, "99% Pd 4p", "DFT's"], [95.0, 45.3, 2, "98% Pd 4s", "DFT's"], [283.5, 435.4, 4, "99% C 1s", "DFT's"], [525.9, 793.7, 4, "100% O 1s", "DFT's"]], "BEB_cross_section_Å²": {"10 eV": 0.385, "12 eV": 1.32, "15 eV": 2.59, "20 eV": 4.86, "30 eV": 8.5, "50 eV": 11.7, "70 eV": 12.7, "100 eV": 12.7, "200 eV": 10.8, "500 eV": 6.68, "1000 eV": 4.15}, "its_peak": {"eV": 86, "Å²": 12.8}, "BEB_rate_coefficient_for_Maxwellian_electrons_m³_per_s": {"kT = 2 eV": 6e-16, "kT = 3 eV": 3.8e-15, "kT = 5 eV": 2e-14, "kT = 10 eV": 9.1e-14}, "agreement": "Its first level, at 8.37 eV, is 1% below ωB97M-V's vertical ionisation energy without its spin–orbit shift. Its peak is 19% above that on Hartree–Fock's levels, and its rate at kT = 3 eV is 60% above theirs."}, "in_ωB97M-V": {"dipole_moment_D": 0.34, "mean_polarisability_Å³": 9.85}, "atoms_in_ωB97X-D3(BJ)_Å": "Pd 0.000 0.000 0.000; C -1.733 0.258 0.848; O -2.758 0.375 1.309; C 1.503 -0.571 -1.097; O 2.345 -0.930 -1.759", "run_times": ["ωB97X-D3(BJ) relaxations of a neutral species, with its vibrations, and its single points in four functionals and with spin–orbit coupling, and its ions at that structure, its Hartree–Fock orbitals and its dipole in small fields, in PySCF (5 atoms): 472 s on 4 vCPUs (AMD EPYC).", "ωB97X-D3(BJ) single points of a neutral and its cation, with the neutral's Hartree–Fock orbitals and G0W0 levels, in PySCF (5 atoms): 30 s on 4 vCPUs (AMD EPYC)."]}